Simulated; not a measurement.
{"formula": "CsCuCrTe2Se", "space_group": "P2_1/m", "property": "relaxed structure and formation energy", "method": {"name": "r²SCAN+rVV10", "program": "dft"}, "notes": ["A learned potential took the relaxation's first steps, and DFT finished it. No distortion of lower symmetry was looked for, except any that an order of spins or orbitals brings, so the crystal may be unstable against one.", "The values with spin–orbit coupling rest on a further run, with no atom moved and the spins started along c. All the others leave it out.", "The hull is built from a list of measured and predicted phases of these elements, in the same method. Most of those were relaxed by a learned potential and then loosely by DFT, which in a few left the potential's cell as it was.", "In our tests the cohesive energies of 22 transition metals missed by 0.4 eV per atom on average, and a compound carries its elements' errors in proportion.", "The states at the Fermi level are averaged over about 0.1 eV.", "A label such as Te1 counts that element's sites, in the structure's order.", "Our list of phases has no other structure of this formula, so none was compared.", "Without a U, r²SCAN+rVV10 can turn an insulating sulfide or selenide with moments into a metal, as r²SCAN did GaV₄S₈ in our tests, though most such metals had no gap in HSE06 either.", "r²SCAN+rVV10 can give a metal moments that are too large, or that the real one lacks, and can choose the wrong order."], "caution": "Some of these results are doubtful; see the notes after them.", "values": {"formation_energy_eV_per_atom": -0.684, "energy_above_hull_meV_per_atom": 36, "cohesive_energy_eV_per_atom": 3.41, "band_gap_eV": 0.0, "states_at_fermi_level_per_eV_per_atom": 0.26, "unenhanced_sommerfeld_coefficient_mJ_per_K2_per_mol_of_atoms": 0.62, "density_g_per_cm3": 5.6, "volume_Å3_per_atom": 28.81, "magnetic_order": "ferromagnetic", "kind_of_order_is_decided_in_this_method": false, "net_moment_μB_per_formula_unit": 2.72, "formation_energy_with_spin_orbit_eV_per_atom": -0.682, "band_gap_with_spin_orbit_eV": 0.0, "states_at_fermi_level_with_spin_orbit_per_eV_per_atom": 0.27, "dimensions_of_bonding": 3, "is_polar": false, "nearest_neighbours_Å": {"Cu–Se": 2.4, "Cr–Se": 2.56, "Cu–Te": 2.59, "Cr–Te": 2.73, "Cs–Se": 3.56}, "neighbours": {"Cs": "3 Se (2 at 3.56 and 1 at 3.72 Å) and 4 Te (2 at 3.76 and 2 at 3.78 Å)", "Cu": "1 Se at 2.40 Å, 3 Te (1 at 2.59 and 2 at 2.60 Å) and 2 Cu at 2.69 Å [CuSeTe₃ tetrahedron, angles 96 to 117°]", "Cr": "2 Se at 2.56 Å and 4 Te (1 at 2.73, 2 at 2.74 and 1 at 2.76 Å) [CrSe₂Te₄ octahedron, angles 85 to 98°]", "Te1": "3 Cr (1 at 2.73 and 2 at 2.74 Å) and 2 Cs at 3.76 Å", "Te2": "3 Cu (1 at 2.59 and 2 at 2.60 Å), 1 Cr at 2.76 Å and 2 Cs at 3.78 Å", "Se": "1 Cu at 2.40 Å, 2 Cr at 2.56 Å and 3 Cs (2 at 3.56 and 1 at 3.72 Å)"}, "shortest_distances_of_other_pairs_Å": {"Cu–Cr": 3.25, "Cs–Cs": 3.88, "Cr–Cr": 3.88}, "lowest_mixture_of_other_formulas": [{"formula": "CsCu2Te2", "space_group": "I4/mmm", "share_of_atoms": 0.417, "formation_energy_eV_per_atom": -0.524, "structure_is_from": "OQMD"}, {"formula": "CsCr5Se8", "space_group": "C2/m", "share_of_atoms": 0.292, "formation_energy_eV_per_atom": -0.973, "structure_is_from": "the Materials Project"}, {"formula": "CsCr3Te5", "space_group": "C2/m", "share_of_atoms": 0.188, "formation_energy_eV_per_atom": -0.646, "structure_is_by_analogy": true}, {"formula": "Cs2Te3", "space_group": "Cmc2_1", "share_of_atoms": 0.104, "formation_energy_eV_per_atom": -0.924, "structure_is_from": "the Materials Project"}], "energy_above_that_mixture_meV_per_atom": 36}, "structure": {"cell": {"a": 9.617, "b": 3.876, "c": 10.54, "beta": 118.37}, "sites": [["Cs", "2e", 0.0337, 0.25, 0.2286], ["Cu", "2e", 0.5253, 0.25, 0.5973], ["Cr", "2e", 0.4691, 0.25, 0.1532], ["Te", "2e", 0.3364, 0.25, 0.8594], ["Te", "2e", 0.6724, 0.25, 0.4457], ["Se", "2e", 0.7068, 0.25, 0.8506]], "relaxed_in": "r²SCAN+rVV10", "before_relaxation": {"source": "a calculated one from the Open Quantum Materials Database", "space_group": "P2_1/m", "cell": {"a": 9.523, "b": 3.924, "c": 10.493, "beta": 116.5}, "sites": [["Cs", "2e", 0.0341, 0.25, 0.2384], ["Cu", "2e", 0.5252, 0.25, 0.5986], ["Cr", "2e", 0.469, 0.25, 0.1577], ["Te", "2e", 0.3419, 0.25, 0.8667], ["Te", "2e", 0.6756, 0.25, 0.4407], ["Se", "2e", 0.7076, 0.25, 0.85]]}}, "notes_on_the_results": {"notes": ["Through its 3 Te and 1 Se, Cu shares edges with 2 Cu and 2 Cr, and corners with 2 Cu (Cu–Te–Cu 96°) and 1 Cr. Through its 4 Te and 2 Se, Cr shares edges with 2 Cu and 4 Cr, and a corner with 1 Cu. That count leaves out Cs.", "The formation energy is relative to bcc Cs, fcc Cu, antiferromagnetic bcc Cr, trigonal Te and trigonal Se.", "The magnetic order is undecided, since the lowest states are too close to rank with confidence.", "Its electrons could fill whole bands, but these overlap the next by at least 1.56 eV."], "on_the_method": {"known_error": "On compounds with a large volume per atom in our tests, it missed measured formation enthalpies by 0.06 eV per atom and volumes by 1.7% on average. Its competing phases and elements may have used any of our builds. Put on one zero, their energies agreed within 0.13 meV per atom in nine of ten, but about one magnetic run in fifty ended in another state."}}, "run_times": {"relaxation_and_ground_state": ["The learned potential PET-OMat, first guess at the structure, which DFT may not use (12 atoms): 11 s on 4 vCPUs (AMD EPYC).", "r²SCAN+rVV10 single point (12 atoms, 32 k-points, spin-polarised): 20 s on 4 vCPUs (Intel Xeon).", "r²SCAN+rVV10 single point, 16 runs: from 7 s (12 atoms, 100 k-points, light settings) to 1.7 min (24 atoms, 140 k-points, spin-polarised) on 16 vCPUs, summing to 8.6 min.", "r²SCAN+rVV10 relaxation (12 atoms, 120 k-points, spin-polarised, 6 steps): 29 s on 16 vCPUs (Intel Xeon).", "r²SCAN+rVV10 single point with band energies (12 atoms, 280 k-points, bands at 197 k-points, spin-polarised): 67 s on 16 vCPUs (Intel Xeon).", "r²SCAN+rVV10 single point with density of states (12 atoms, 70 k-points, 560-point k-mesh for the density of states, spin-polarised): 39 s on 16 vCPUs (Intel Xeon).", "r²SCAN+rVV10+SOC single point with density of states (12 atoms, 70 k-points, 560-point k-mesh for the density of states): 1.9 min on 16 vCPUs (Intel Xeon).", "Together these used 3.4 vCPU-hours."]}}